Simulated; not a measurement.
{"molecule": "ZrCl2(NH2)2", "what": "How diamidodichlorozirconium ionises, takes up an electron and breaks into ions, in the gas", "formula": "H4Cl2N2Zr", "ligands": {"NH2": "amido"}, "about": "Each species is calculated as one molecule in vacuum, in its lowest form found. Molecules are chosen to fill series, and some have never been made.", "series": ["The ions of MCl2(NH2)2, in the gas", "The ions of ZrCl2X2, in the gas", "The ions of ZrClₙ(NH2)2, in the gas", "The ions of ZrCl₄₋ₙ(NH2)ₙ, in the gas", "The ions of ZrCl2(NH2)ₙ, in the gas", "Ions by the loss of Cl from MCl2(NH2)2, in the gas", "Ions by the loss of Cl from ZrCl2X2, in the gas", "Ions by the loss of Cl from ZrCl₄₋ₙ(NH2)ₙ, in the gas", "Ions by the loss of Cl from ZrCl2(NH2)ₙ, in the gas", "Ions by the loss of NH2 from MCl2(NH2)2, in the gas", "Ions by the loss of X from ZrCl2X2, in the gas", "Ions by the loss of NH2 from ZrClₙ(NH2)2, in the gas", "Ions by the loss of NH2 from ZrCl₄₋ₙ(NH2)ₙ, in the gas"], "method": {"program": "PySCF 2.15.1, with density fitting. Our own code converges most of its orbitals, by direct minimisation, moves the atoms, and does some of its sums in a faster order.", "structures": "Relaxed in ωB97X-D3(BJ) and def2-TZVP (def2-SVP on C and H past 12 atoms), with core potentials beyond Kr, and with diffuse s and p functions for an anion. Differences of its forces gave the harmonic vibrations. Hirshfeld's charges and spins rest on spherical, spin-restricted Hartree–Fock atoms in their ground configurations, with fractional fillings.", "search": "A neutral's shapes, conformers and spins were searched with the learned potential OrbMol-v2, and then with DFT. Each ion was relaxed in its likely spins, first in def2-SVP, from the neutral's structure, from forms that the potential proposed and, with up to 8 atoms, from stretched and bent ones. It's the lowest form that any start reached, even if its bonds changed. Other isomers weren't searched for, and may lie lower.", "energies": "Differences of single points on those structures, with all electrons and scalar relativity (X2C), in x2c-TZVPPall with diffuse s, p and d functions (on H, x2c-TZVPall with a diffuse s). Each electronic state is the lowest found in ωB97X-D3(BJ), and the other methods start from it. Open shells are unrestricted, and so is a singlet where that was found to lower it. The main method is ωB97M-V, whose VV10 term is added after convergence, and B2GP-PLYP is a double hybrid. Each species has the spin that is lowest in ωB97M-V, unless all three other functionals put another lower. PBE0, and r²SCAN more so, tend to spread a hole or an extra electron too widely, which makes such ions too stable. An anion counts only if it holds its electron, in ωB97M-V and at its own structure, since the energy of one that doesn't depends on the basis.", "CCSD(T)": "On BHandHLYP's determinant of the same state, in x2c-QZVPPall with diffuse s to f functions (on H, x2c-TZVPPall with diffuse s and p). The empty orbitals are cut to the natural ones with fillings over about 10⁻⁴, and MP2 adds the rest. The valence is correlated, with the outer core of groups 1 to 12 and the filled d shell of groups 13 and 14. It isn't extrapolated to a complete basis.", "shared_terms": "Every method's value includes the same spin–orbit shift, from two-component X2C with Boettger's screening, in a split-valence basis, with 30% exact and 70% non-collinear Slater exchange, whose spin part is scaled where a transition metal's spin would otherwise change. In tests that scaling itself lowered a state by up to 0.14 eV (2% of an ionisation energy), and which states had it isn't recorded. The shift can also miss much of a degenerate level's lowering, which matters most in small radicals of heavy metals. Adiabatic values and thresholds are for 0 K, with the same unscaled zero-point energies. Vertical ones have none. An affinity is positive where the anion lies below the neutral.", "neutrals_whose_search_was_refined_in_PBE0-D3(BJ)_in_dft": ["ZrCl2(NH2)2", "ZrCl(NH2)2", "ZrCl2(NH2)", "NH2"]}, "checks_against_measurements": ["On 24 measured vertical ionisation energies of transition metals' compounds (d⁰ and d¹⁰ halides and oxides, metallocenes and two carbonyls), ωB97M-V is off by a mean of 0.22 eV (2.3%), which passes the limit of 5% that was set beforehand, as do its trends. It had no case like this one, so this counts as unchecked.", "On 23 measured adiabatic ionisation energies of transition metals' compounds (small oxides, carbonyls, Cp compounds and three monofluorides), ωB97M-V is off by a mean of 0.22 eV (2.9%), which passes the limit of 5% that was set beforehand, as do its trends. It had no case like this one, so this counts as unchecked.", "On 36 measured adiabatic electron affinities of transition metals' compounds (mostly oxides and carbonyls, with only two halides), ωB97M-V is off by a mean of 0.20 eV (9.8%), which passes the limit of 12% that was set beforehand, as do its trends. It had no case like this one, so this counts as unchecked.", "On 14 measured vertical detachment energies (two thirds of them of metal halides' closed-shell anions), ωB97M-V is off by a mean of 0.13 eV (2.7%), but that is too few to judge. It gave no value for 1 more. Its mean signed error is -2.0%, and its largest is 0.22 eV. Its differences between related molecules are 17% off, and 5 of the 5 that are clearly not zero have the right sign. The other methods' mean errors are PBE0-D3(BJ) 11.1% on 14, r²SCAN-D4 15.0% on 14, B2GP-PLYP-D3(BJ) 5.4% on 14, CCSD(T) 1.2% on 14.", "On 16 measured thresholds of dissociative ionisation (of halomethanes, three hydrides and three carbonyls), ωB97M-V is off by a mean of 0.25 eV (2.1%), which passes the limit of 3% that was set beforehand, as do its trends. It had no case like this one, so this counts as unchecked.", "Vertical affinities and the other thresholds have no check of their own."], "check_of_the_search": "120 of these molecules, of up to 25 atoms, were drawn at random and calculated again from other starts, with twice the search. Of 63 main-group ones, 59 kept their ionisation energies and adiabatic affinity within 0.05 eV (about 0.5% of an ionisation energy), and in 1 a value changed by over 0.2 eV or only one search found the ion. Of 57 with a transition metal, 54 kept their ionisation energies and adiabatic affinity within 0.05 eV (about 0.5% of an ionisation energy), and in none a value changed by over 0.2 eV or only one search found the ion.", "check_in_a_second_code": "Psi4 1.11 repeated ωB97M-V's single points for 56 small molecules drawn at random, from its own first guess and with no search for the electronic state. Of 99 adiabatic ionisation energies and affinities, 88 agree within 0.02 eV (about 0.2% of an ionisation energy, or 1% of an affinity), and 9 differ by over 0.1 eV. In 8 of those Psi4's total energies are the higher, as they would be if it stopped in a higher state. The median difference is 0.3 meV. ", "ionisation": {"vertical_ionisation_energy": {"eV": {"ωB97M-V": 9.93, "PBE0-D3(BJ)": 9.68, "r²SCAN-D4": 9.45, "B2GP-PLYP-D3(BJ)": 9.86, "CCSD(T)": 9.95}, "agreement": "They agree on its sign, and span 0.50 eV (5% of ωB97M-V's).", "of_which_eV": {"spin–orbit": 0.0}}, "adiabatic_ionisation_energy": {"eV": {"ωB97M-V": 9.18, "PBE0-D3(BJ)": 8.91, "r²SCAN-D4": 8.78, "B2GP-PLYP-D3(BJ)": 9.12, "CCSD(T)": 9.19}, "agreement": "They agree on its sign, and span 0.41 eV (4% of ωB97M-V's).", "of_which_eV": {"zero-point": 0.0, "spin–orbit": 0.0}}, "the_ion's_relaxation_from_the_neutral's_structure_in_ωB97M-V_eV": -0.75, "the_orbital_that_is_emptied_in_ωB97M-V": {"percent_on": {"N 2p": 80, "Cl 3p": 13, "Zr 4d": 7}, "rms_radius_Å": 1.6, "without_that_electron_it_is_a": "doublet"}}, "attachment": {"adiabatic_electron_affinity": {"eV": {"ωB97M-V": 0.52, "PBE0-D3(BJ)": 0.46, "r²SCAN-D4": 0.44, "B2GP-PLYP-D3(BJ)": 0.41, "CCSD(T)": 0.48}, "agreement": "They agree on its sign, and span 0.11 eV (21% of ωB97M-V's).", "of_which_eV": {"zero-point": 0.03, "spin–orbit": 0.0}}, "anion's_vertical_detachment_energy": {"eV": {"ωB97M-V": 1.1, "PBE0-D3(BJ)": 1.08, "r²SCAN-D4": 1.0, "B2GP-PLYP-D3(BJ)": 0.99, "CCSD(T)": 1.04}, "agreement": "They agree on its sign, and span 0.11 eV (10% of ωB97M-V's).", "of_which_eV": {"spin–orbit": 0.0}}, "the_extra_electron's_orbital_in_the_relaxed_anion_in_ωB97M-V": {"percent_on": {"Zr 4d": 74, "Zr 5s": 9, "H 1s": 5, "Cl 3p": 5, "beyond the free atoms' filled and partly filled shells": 7}, "rms_radius_Å": 1.7, "without_that_electron_it_is_a": "singlet"}, "notes": ["At the neutral's structure, ZrCl2(NH2)2⁻ isn't bound in these calculations, so no vertical affinity is given.", "With its dipole of 3.3 D in ωB97M-V, the neutral may hold an electron very weakly at its own structure, farther out than these bases reach."]}, "breaking": {"a_threshold_is": "The least energy that an electron has to bring, for two parts at rest in their lowest forms. An ion can appear later than that, since no barrier or rate of breaking is calculated, and attachment happens only at the molecule's resonances, which aren't calculated either. A negative threshold means that the step gives out energy. To break a bond into neutrals or an ion pair, an electron usually has to excite the molecule first, which can take several eV more than the energy given. Only the breaks that are listed were calculated, and another, such as one within a ligand or the loss of H2 or HX, may need less.", "breaks": [{"parts": [{"species": "ZrCl(NH2)2", "name": "diamidochlorozirconium", "spins": {"ZrCl(NH2)2": "doublet", "ZrCl(NH2)2⁺": "singlet", "ZrCl(NH2)2⁻": "singlet"}, "in_ωB97M-V_eV": {"adiabatic ionisation energy": 6.42, "adiabatic electron affinity": 0.47}}, {"species": "Cl", "name": "chlorine atom", "spins": {"Cl": "doublet", "Cl⁺": "triplet", "Cl⁻": "singlet"}, "in_ωB97M-V_eV": {"adiabatic ionisation energy": 12.99, "adiabatic electron affinity": 3.59}}], "thresholds": [{"bond dissociation energy at 0 K": "ZrCl2(NH2)2 → ZrCl(NH2)2 + Cl", "eV": {"ωB97M-V": 5.09, "PBE0-D3(BJ)": 5.04, "r²SCAN-D4": 5.09, "B2GP-PLYP-D3(BJ)": 5.13, "CCSD(T)": 5.08}, "agreement": "They agree on its sign, and span 0.09 eV (2% of ωB97M-V's).", "of_which_eV": {"zero-point": -0.06, "spin–orbit": -0.04}}, {"dissociative ionisation": "e⁻ + ZrCl2(NH2)2 → ZrCl(NH2)2⁺ + Cl + 2 e⁻", "eV": {"ωB97M-V": 11.52, "PBE0-D3(BJ)": 11.45, "r²SCAN-D4": 11.5, "B2GP-PLYP-D3(BJ)": 11.54, "CCSD(T)": 11.56}, "agreement": "They agree on its sign, and span 0.11 eV (1% of ωB97M-V's).", "of_which_eV": {"zero-point": 0.0, "spin–orbit": -0.04}, "dissociation_energy_of_ZrCl2(NH2)2⁺_into_these_in_ωB97M-V_eV": 2.34}, {"dissociative ionisation": "e⁻ + ZrCl2(NH2)2 → ZrCl(NH2)2 + Cl⁺ + 2 e⁻", "eV": {"ωB97M-V": 18.08, "PBE0-D3(BJ)": 18.01, "r²SCAN-D4": 18.12, "B2GP-PLYP-D3(BJ)": 18.02, "CCSD(T)": 17.98}, "agreement": "They agree on its sign, and span 0.14 eV (1% of ωB97M-V's).", "of_which_eV": {"zero-point": -0.06, "spin–orbit": -0.01}, "dissociation_energy_of_ZrCl2(NH2)2⁺_into_these_in_ωB97M-V_eV": 8.9}, {"dissociative attachment": "e⁻ + ZrCl2(NH2)2 → ZrCl(NH2)2⁻ + Cl", "eV": {"ωB97M-V": 4.63, "PBE0-D3(BJ)": 4.69, "r²SCAN-D4": 4.79, "B2GP-PLYP-D3(BJ)": 4.6, "CCSD(T)": 4.44}, "agreement": "They agree on its sign, and span 0.35 eV (8% of ωB97M-V's).", "of_which_eV": {"zero-point": -0.12, "spin–orbit": -0.04}, "dissociation_energy_of_ZrCl2(NH2)2⁻_into_these_in_ωB97M-V_eV": 5.15}, {"dissociative attachment": "e⁻ + ZrCl2(NH2)2 → ZrCl(NH2)2 + Cl⁻", "eV": {"ωB97M-V": 1.51, "PBE0-D3(BJ)": 1.52, "r²SCAN-D4": 1.52, "B2GP-PLYP-D3(BJ)": 1.62, "CCSD(T)": 1.56}, "agreement": "They agree on its sign, and span 0.11 eV (7% of ωB97M-V's).", "of_which_eV": {"zero-point": -0.06, "spin–orbit": 0.0}, "dissociation_energy_of_ZrCl2(NH2)2⁻_into_these_in_ωB97M-V_eV": 2.03}, {"ion pair": "e⁻ + ZrCl2(NH2)2 → ZrCl(NH2)2⁺ + Cl⁻ + e⁻", "eV": {"ωB97M-V": 7.93, "PBE0-D3(BJ)": 7.93, "r²SCAN-D4": 7.93, "B2GP-PLYP-D3(BJ)": 8.04, "CCSD(T)": 8.03}, "agreement": "They agree on its sign, and span 0.11 eV (1% of ωB97M-V's).", "of_which_eV": {"zero-point": 0.0, "spin–orbit": 0.0}}]}, {"parts": [{"species": "ZrCl2(NH2)", "name": "amidodichlorozirconium", "spins": {"ZrCl2(NH2)": "doublet", "ZrCl2(NH2)⁺": "singlet", "ZrCl2(NH2)⁻": "singlet"}, "in_ωB97M-V_eV": {"adiabatic ionisation energy": 7.15, "adiabatic electron affinity": 0.92}}, {"species": "NH2", "name": "amino radical", "spins": {"NH2": "doublet", "NH2⁺": "triplet", "NH2⁻": "singlet"}, "in_ωB97M-V_eV": {"adiabatic ionisation energy": 11.11, "adiabatic electron affinity": 0.67}}], "thresholds": [{"bond dissociation energy at 0 K": "ZrCl2(NH2)2 → ZrCl2(NH2) + NH2", "eV": {"ωB97M-V": 4.22, "PBE0-D3(BJ)": 4.13, "r²SCAN-D4": 4.07, "B2GP-PLYP-D3(BJ)": 4.25, "CCSD(T)": 4.25}, "agreement": "They agree on its sign, and span 0.18 eV (4% of ωB97M-V's).", "of_which_eV": {"zero-point": -0.16, "spin–orbit": 0.0}}, {"dissociative ionisation": "e⁻ + ZrCl2(NH2)2 → ZrCl2(NH2)⁺ + NH2 + 2 e⁻", "eV": {"ωB97M-V": 11.37, "PBE0-D3(BJ)": 11.23, "r²SCAN-D4": 11.15, "B2GP-PLYP-D3(BJ)": 11.36, "CCSD(T)": 11.41}, "agreement": "They agree on its sign, and span 0.26 eV (2% of ωB97M-V's).", "of_which_eV": {"zero-point": -0.13, "spin–orbit": 0.0}, "dissociation_energy_of_ZrCl2(NH2)2⁺_into_these_in_ωB97M-V_eV": 2.19}, {"dissociative ionisation": "e⁻ + ZrCl2(NH2)2 → ZrCl2(NH2) + NH2⁺ + 2 e⁻", "eV": {"ωB97M-V": 15.33, "PBE0-D3(BJ)": 15.22, "r²SCAN-D4": 15.15, "B2GP-PLYP-D3(BJ)": 15.33, "CCSD(T)": 15.37}, "agreement": "They agree on its sign, and span 0.22 eV (1% of ωB97M-V's).", "of_which_eV": {"zero-point": -0.22, "spin–orbit": 0.0}, "dissociation_energy_of_ZrCl2(NH2)2⁺_into_these_in_ωB97M-V_eV": 6.15}, {"dissociative attachment": "e⁻ + ZrCl2(NH2)2 → ZrCl2(NH2)⁻ + NH2", "eV": {"ωB97M-V": 3.3, "PBE0-D3(BJ)": 3.38, "r²SCAN-D4": 3.27, "B2GP-PLYP-D3(BJ)": 3.35, "CCSD(T)": 3.23}, "agreement": "They agree on its sign, and span 0.15 eV (5% of ωB97M-V's).", "of_which_eV": {"zero-point": -0.21, "spin–orbit": 0.0}, "dissociation_energy_of_ZrCl2(NH2)2⁻_into_these_in_ωB97M-V_eV": 3.82}, {"dissociative attachment": "e⁻ + ZrCl2(NH2)2 → ZrCl2(NH2) + NH2⁻", "eV": {"ωB97M-V": 3.55, "PBE0-D3(BJ)": 3.59, "r²SCAN-D4": 3.53, "B2GP-PLYP-D3(BJ)": 3.61, "CCSD(T)": 3.52}, "agreement": "They agree on its sign, and span 0.09 eV (3% of ωB97M-V's).", "of_which_eV": {"zero-point": -0.17, "spin–orbit": 0.0}, "dissociation_energy_of_ZrCl2(NH2)2⁻_into_these_in_ωB97M-V_eV": 4.07}, {"ion pair": "e⁻ + ZrCl2(NH2)2 → ZrCl2(NH2)⁺ + NH2⁻ + e⁻", "eV": {"ωB97M-V": 10.7, "PBE0-D3(BJ)": 10.69, "r²SCAN-D4": 10.62, "B2GP-PLYP-D3(BJ)": 10.72, "CCSD(T)": 10.69}, "agreement": "They agree on its sign, and span 0.10 eV (1% of ωB97M-V's).", "of_which_eV": {"zero-point": -0.14, "spin–orbit": 0.0}}]}], "notes": ["In ωB97M-V the lowest dissociative ionisation here is e⁻ + ZrCl2(NH2)2 → ZrCl2(NH2)⁺ + NH2 + 2 e⁻, at 11.37 eV. It's the lowest in the other methods too.", "In ωB97M-V the lowest dissociative attachment here is e⁻ + ZrCl2(NH2)2 → ZrCl(NH2)2 + Cl⁻, at 1.51 eV. It's the lowest in the other methods too."]}, "structures": [{"species": "ZrCl2(NH2)2", "spin": "singlet", "in_ωB97X-D3(BJ)": {"parts": [{"part": "Zr", "count": 1, "Hirshfeld_charge_e": 0.71}, {"part": "Cl", "count": 2, "distances_Å": {"Zr–Cl": 2.36}, "Hirshfeld_charge_e": -0.23}, {"part": "NH2", "count": 2, "distances_Å": {"Zr–N": 2.012}, "Hirshfeld_charge_e": -0.13}], "angles_degrees": {"Cl–Zr–Cl": [113], "Cl–Zr–N": [109, 110], "N–Zr–N": [105]}, "zero_point_energy_eV": 1.409, "atoms_Å": "Zr 0.000 0.000 0.000; Cl -1.461 1.653 -0.840; Cl -0.137 -0.239 2.344; N -0.438 -1.765 -0.859; H 0.178 -2.318 -1.439; H -1.329 -2.239 -0.772; N 1.890 0.405 -0.541; H 2.715 0.155 -0.011; H 2.160 0.982 -1.326"}}, {"species": "ZrCl2(NH2)2⁺", "spin": "doublet", "⟨S²⟩_in_ωB97M-V": 0.79, "starts_relaxed": {"by the learned potential": 28, "by DFT": 3}, "in_ωB97X-D3(BJ)": {"parts": [{"part": "Zr", "count": 1, "Hirshfeld_charge_e": 0.85, "Hirshfeld_spin": -0.07}, {"part": "Cl", "count": 2, "distances_Å": {"Zr–Cl": 2.294}, "Hirshfeld_charge_e": -0.1, "Hirshfeld_spin": 0.0}, {"part": "NH2", "count": 1, "distances_Å": {"Zr–N": 2.071}, "Hirshfeld_charge_e": 0.16, "Hirshfeld_spin": 0.51}, {"part": "NH2", "count": 1, "distances_Å": {"Zr–N": 2.084}, "Hirshfeld_charge_e": 0.18, "Hirshfeld_spin": 0.55}], "angles_degrees": {"Cl–Zr–Cl": [124], "Cl–Zr–N": [111], "N–Zr–N": [81]}, "zero_point_energy_eV": 1.411, "atoms_Å": "Zr 0.000 0.000 0.000; Cl -1.130 1.727 -1.001; Cl -0.511 -0.851 2.068; N 0.372 -1.519 -1.357; H 0.645 -2.472 -1.119; H 0.392 -1.415 -2.371; N 2.059 0.252 -0.203; H 2.770 -0.247 0.331; H 2.520 0.816 -0.917"}}, {"species": "ZrCl2(NH2)2⁻", "spin": "doublet", "⟨S²⟩_in_ωB97M-V": 0.75, "starts_relaxed": {"by the learned potential": 28, "by DFT": 3}, "in_ωB97X-D3(BJ)": {"parts": [{"part": "Zr", "count": 1, "Hirshfeld_charge_e": 0.38, "Hirshfeld_spin": 0.82}, {"part": "Cl", "count": 2, "distances_Å": {"Zr–Cl": 2.477}, "Hirshfeld_charge_e": -0.39, "Hirshfeld_spin": 0.04}, {"part": "NH2", "count": 2, "distances_Å": {"Zr–N": 2.088}, "Hirshfeld_charge_e": -0.3, "Hirshfeld_spin": 0.06}], "angles_degrees": {"Cl–Zr–Cl": [104], "Cl–Zr–N": [106, 125], "N–Zr–N": [92]}, "zero_point_energy_eV": 1.374, "atoms_Å": "Zr 0.000 0.000 0.000; Cl -1.862 1.426 -0.797; Cl 0.032 0.353 2.452; N -0.233 -1.851 -0.939; H 0.202 -2.064 -1.832; H -0.861 -2.605 -0.702; N 1.985 0.152 -0.633; H 2.602 -0.652 -0.677; H 2.532 0.984 -0.805"}}], "run_times": ["ωB97X-D3(BJ) relaxations of a neutral species, with its vibrations, and its single points in four functionals and with spin–orbit coupling, and its ions at that structure, its Hartree–Fock orbitals and its dipole in small fields, in PySCF (9 atoms): 650 s on 8 vCPUs (AMD EPYC).", "CCSD(T) in a quadruple-zeta basis, in PySCF, 17 runs (6 to 9 atoms): 93 to 2,694 s each on 16 vCPUs (AMD EPYC, Intel Xeon).", "search over the ions' shapes, conformers and spins, with the learned potential OrbMol-v2, 4 runs (3 to 9 atoms): 16 to 39 s each on 4 vCPUs (AMD EPYC).", "ωB97X-D3(BJ) relaxations of a cation, with its vibrations, and its single points in four functionals and with spin–orbit coupling, in PySCF (9 atoms): 756 s on 8 vCPUs (AMD EPYC).", "ωB97X-D3(BJ) relaxations of an anion, with its vibrations, and its single points in four functionals and with spin–orbit coupling, in PySCF (9 atoms): 791 s on 8 vCPUs (AMD EPYC).", "ωB97X-D3(BJ) relaxations of a neutral species, with its vibrations, and its single points in four functionals and with spin–orbit coupling, and its ions at that structure, its Hartree–Fock orbitals and its dipole in small fields, in PySCF, 4 runs (1 to 8 atoms): 20 to 859 s each on 4 vCPUs (AMD EPYC).", "ωB97X-D3(BJ) relaxations of a cation, with its vibrations, and its single points in four functionals and with spin–orbit coupling, in PySCF, 4 runs (1 to 8 atoms): 14 to 689 s each on 4 vCPUs (AMD EPYC).", "ωB97X-D3(BJ) relaxations of an anion, with its vibrations, and its single points in four functionals and with spin–orbit coupling, in PySCF, 4 runs (1 to 8 atoms): 13 to 1,839 s each on 4 vCPUs (AMD EPYC).", "CCSD(T) in a quadruple-zeta basis, in PySCF, 6 runs (1 to 3 atoms): 6 to 10 s each on 4 vCPUs (AMD EPYC)."]}